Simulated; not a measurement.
{"formula": "LaAgTeS", "space_group": "R-3m", "property": "orbital make-up of the electronic states", "method": {"name": "r²SCAN+rVV10, with Löwdin's projections of the states", "program": "our DFT code", "known_error": "In our tests on 61 crystals, our DFT code and VASP agreed within 0.05 eV on a centre and 1 point on a share nine times in ten, but another choice of orbitals often changes a share by 10 to 60% of itself, and typically moves a centre by 0.1 eV, or by 0.3 for an early metal's d and 0.7 for a metal's p."}, "notes": ["Our DFT code projects the states on free atoms' orbitals, made orthogonal by Löwdin's method, and our own script averages over energy, so counts and shares are approximate.", "A shell's centre is the mean energy of the middle 80% of its filled states, over all its element's atoms, and its marks are the means around their 10% and 90% points. Its count includes its share of the bonds, so a formally empty shell has one too.", "Energies are from the valence-band top, and states are counted down to −12 eV, or −17 for La 5d, Te 5s, Te 5p and S 3p. A shell may have gaps between its marks, so its centre is a mean and needn't be a level. Weight in a distant band can pull a mark far out, and the centre too.", "The shares of the highest filled and the lowest empty state are means over any states that are degenerate with them. Those within 0.3 eV can differ, since a flatter band nearby can outweigh that state.", "The rest of the states lies in shells that aren't named, such as most elements' outer s, or in no orbital, as between the atoms. Most metals' empty p shells aren't projected on, so their neighbours' counts and shares take in part of that weight.", "The d shell of La is wide enough to take in part of the neighbours' states, so its weight in the filled states can be too high.", "The f shell of La is empty in the free atom, so its count is mixed in from other states, and its weight in the filled states depends much on the projection.", "r²SCAN puts the empty f levels of La too low, so their share of the lowest empty states can be too high.", "These states are calculated without spin–orbit coupling, which would split Te 5p.", "The remaining notes are on the crystal's structure and ground state.", "r²SCAN+rVV10 puts Cu's and Ag's filled d levels too high, so such a compound's gap is typically 0.6 to 1.1 eV too narrow, and can close.", "With spin–orbit coupling a gap in r²SCAN+rVV10 is usually too narrow, so it needn't be nearer the real one than the gap without."], "structure": {"cell": {"a": 4.676, "c": 35.118}, "sites": [["Ag", "6c", 0, 0, 0.1928], ["La", "6c", 0, 0, 0.3861], ["Te", "6c", 0, 0, 0.1115], ["S", "6c", 0, 0, 0.3034]], "relaxed_in": "r²SCAN+rVV10", "starting_structure": "a calculated one from the Alexandria database"}, "values": {"filled_shells": {"Ag 4d": {"electrons_per_atom": 9.9, "centre_eV": -3.72, "lower_mark_eV": -4.5, "upper_mark_eV": -2.2}, "La 5d": {"electrons_per_atom": 1.8, "centre_eV": null, "lower_mark_eV": null, "upper_mark_eV": -1.2}, "La 4f": {"electrons_per_atom": 0.2, "centre_eV": -1.71, "lower_mark_eV": -4.2, "upper_mark_eV": -0.4}, "Te 5s": {"electrons_per_atom": 1.8, "centre_eV": -10.83, "lower_mark_eV": -11.0, "upper_mark_eV": -8.9}, "Te 5p": {"electrons_per_atom": 4.8, "centre_eV": -2.29, "lower_mark_eV": -4.5, "upper_mark_eV": -0.5}, "S 3p": {"electrons_per_atom": 4.7, "centre_eV": -2.53, "lower_mark_eV": -3.7, "upper_mark_eV": -1.2}}, "shares_within_0.3_eV_of_the_valence_band_top_percent": {"Te 5p": 61, "Ag 4d": 16, "S 3p": 10, "La 5d": 5, "La 4f": 4, "the rest": 3}, "shares_within_0.3_eV_of_the_conduction_band_bottom_percent": {"La 5d": 54, "La 4f": 22, "S 3p": 3, "Te 5p": 2, "Te 5s": 2, "Ag 4d": 1, "the rest": 17}, "shares_of_the_highest_filled_state_percent": {"Te 5p": 67, "Ag 4d": 16, "S 3p": 6, "La 4f": 6, "La 5d": 3, "the rest": 2}, "shares_of_the_lowest_empty_state_percent": {"La 5d": 68, "La 4f": 16, "S 3p": 2, "Te 5p": 2, "Te 5s": 1, "Ag 4d": 1, "the rest": 11}}, "ground_state": {"method": "r²SCAN+rVV10", "program": "our DFT code", "energy_above_hull_meV_per_atom": 14, "magnetic_order": "none"}, "notes_on_the_results": {"notes": ["Part of La 5d lies far down, among the s bands, which pull its lower mark down to −10.9 eV, and can pull its centre too, which comes out at −3.52 eV, so neither is given as a value."]}, "run_times": {"this_property": ["Our DFT code, r²SCAN+rVV10 single point with density of states (8 atoms, 6×6×6 k-mesh, 14×14×14 k-mesh for the density of states): 25 s on 16 vCPUs (AMD EPYC)."]}}